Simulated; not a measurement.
{"formula": "Y3Mg3ZnAl2", "space_group": "P-62m", "property": "plasma frequency and Fermi velocity", "method": {"name": "r²SCAN", "program": "The DFT code and BoltzTraP2 26.3.1", "known_error": "In our tests on 28 metals, its plasma frequencies missed the measured ones by 13% in the median and were mostly too high, most of all in the magnets Fe and FeSn, at 1.7 and 2.6 times the measured."}, "notes": ["BoltzTraP2 interpolated the bands from 96 irreducible k-points. The sums over the Fermi surface are at 300 K, without spin–orbit coupling. The plasma frequency is Drude's, unscreened. All electrons are taken to have one mean free path λ, which isn't calculated. Correlations that make electrons heavier are left out."], "structure": {"cell": {"a": 7.383, "c": 4.44}, "sites": [["Y", "3f", 0.42, 0, 0], ["Mg", "3g", 0.76, 0, 0.5], ["Zn", "1a", 0, 0, 0], ["Al", "2d", "1/3", "2/3", 0.5]], "relaxed_in": "r²SCAN", "starting_structure": "a calculated one from the Open Quantum Materials Database"}, "values": {"plasma_frequency_eV": 2.53, "rms_fermi_velocity_1e5_m_per_s": 3.39, "resistivity_times_mean_free_path_1e-16_ohm_m2": 30.6, "lowest_plasma_frequency_eV": 1.79, "highest_plasma_frequency_eV": 3.58, "resistivity_times_mean_free_path_along_best_axis_1e-16_ohm_m2": 15.7, "resistivity_times_mean_free_path_along_worst_axis_1e-16_ohm_m2": 58.2}, "ground_state": {"method": "r²SCAN", "program": "dft", "energy_above_hull_meV_per_atom": 0, "magnetic_order": "none"}, "notes_on_the_results": {"notes": ["The plasma frequency is 1.79 eV in the ab plane and 3.58 along c, with a root mean square of 2.53. On their own k-mesh, these sums have 0.50 states per eV and atom at the Fermi level.", "The resistivity times λ is 58.2 × 10⁻¹⁶ Ω m² in the ab plane and 15.7 along c, with a harmonic mean of 30.6."]}, "run_times": {"this_property": ["r²SCAN single point with band energies, 2 runs (9 atoms, 243 k-points): 20 s (bands at 48 k-points) and 21 s (bands at 96 k-points) on 4 vCPUs (AMD EPYC).", "r²SCAN single point with band energies (9 atoms, 243 k-points, bands at 320 k-points): 15 s on 16 vCPUs (AMD EPYC).", "BoltzTraP2, band interpolation and Boltzmann transport, 2 runs (9 atoms): 3 s (8 bands, 48 irreducible k-points) and 4 s (9 bands, 96 irreducible k-points) on 4 vCPUs (Intel Xeon).", "Together these used 7.2 vCPU-minutes."]}}